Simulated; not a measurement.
{"formula": "Cs4PbBr6", "space_group": "R-3c", "property": "relaxed structure and ground state", "method": {"name": "PBE+D3", "program": "dft", "in_general": "The crystal is relaxed with density functional theory in a plane-wave PAW code, using PBE+D3, with spin. That is PBE, a GGA functional, with the D3(BJ) correction for dispersion forces. DFT starts from a learned potential's guess (PET-MAD or PET-OMat) where that lies near the starting structure, and from the starting structure too where the guess goes far. A few collinear magnetic orders are tried wherever a moment survives, and the relaxation keeps the starting symmetry unless such an order lowers it. All this is at 0 K, for perfectly ordered crystals, without zero-point energy, spin–orbit coupling or a Hubbard U.", "caveats": ["Spin–orbit coupling, which is left out, may narrow this gap. In our tests on 186 insulators with lead, pooled over methods from PBE and r²SCAN to hybrids and G₀W₀, it took 0.3 eV off the gap in the median, and up to 1.4."]}, "structure": {"cell": {"a": 13.729, "c": 17.326}, "sites": [["Cs", "6a", 0, 0, 0.25], ["Cs", "18e", 0.3765, 0, 0.25], ["Pb", "6b", 0, 0, 0], ["Br", "36f", 0.0301, 0.1942, 0.3979]], "relaxed_in": "PBE+D3", "starting_structure": "a measured one from the Crystallography Open Database", "before_relaxation": {"space_group": "R-3c", "cell": {"a": 13.722, "c": 17.299}, "sites": [["Cs", "6a", 0, 0, 0.25], ["Cs", "18e", 0.3751, 0, 0.25], ["Pb", "6b", 0, 0, 0], ["Br", "36f", 0.029, 0.1926, 0.3985]]}}, "values": {"volume_Å3_per_atom": 42.85, "density_g_per_cm3": 4.29, "formation_energy_eV_per_atom": -1.62, "band_gap_eV": 3.87, "least_direct_gap_eV": 3.87, "magnetic_order": "none"}, "measured": ["Measured at an unlisted temperature: a = 13.722 Å and c = 17.299 Å (Chemistry of Materials, 2017; COD 4002857). The relaxed volume is 0.3% larger. In the measured cell, the relaxed fractional coordinates put every atom within 0.03 Å of its measured place."], "notes_on_the_results": {"notes": ["Relaxed Cs₄PbBr₆: space group R-3c, 22 atoms in the primitive cell, 42.85 Å³ per atom, 4.29 g/cm³", "Neighbours: Cs1 has 6 Br at 3.57 Å [distorted CsBr₆ trigonal prism]. Cs2 has 8 Br (4 at 3.70, 2 at 3.75 and 2 at 3.82 Å). Pb has 6 Br at 3.05 Å [PbBr₆ octahedron]. Br has 1 Pb at 3.05 Å and 5 Cs at 3.57 to 3.82 Å.", "Formation energy: −1.620 eV per atom, from bcc Cs (space group Im-3m), fcc Pb (space group Fm-3m) and solid Br₂ (space group Cmce).", "Magnetism: no moments survive from a start with parallel spins.", "Band gap (PBE+D3): 3.87 eV, direct, at Γ. The valence bands are as high at the zone-boundary point k = (0, 0, 1.5), to within 0.01 eV. Spin–orbit coupling, which is left out, may narrow this gap. In our tests on 186 insulators with lead, pooled over methods from PBE and r²SCAN to hybrids and G₀W₀, it took 0.3 eV off the gap in the median, and up to 1.4. Here k is in the reciprocal axes of the conventional cell."]}, "run_times": {"this_calculation": ["The learned potential PET-MAD, first guess at the structure, which DFT may not use (22 atoms): 13 s on 4 vCPUs (AMD EPYC).", "PBE+D3 single point (22 atoms, 3×3×3 k-mesh, spin-polarised): 54 s on 4 vCPUs (Intel Xeon).", "PBE+D3 relaxation, 2 runs (22 atoms): 7 s (54 k-points, 2 steps) and 11 s (3×3×3 k-mesh, 5 steps) on 16 vCPUs (AMD EPYC).", "PBE+D3 single point with band energies (22 atoms, 3×3×3 k-mesh, bands at 24 k-points): 20 s on 16 vCPUs (AMD EPYC).", "PBE+D3 single point with band energies (22 atoms, 3×3×3 k-mesh, bands at 6 k-points): 15 s on 4 vCPUs (Intel Xeon).", "s-dftd3, D3 dispersion energies at several volumes (22 atoms): 1 s on 4 vCPUs (AMD EPYC).", "Together these used 16 vCPU-minutes."]}}